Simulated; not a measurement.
{"material": "amorphous SiO₂/largely crystalline HfO₂ with an oxide layer of Pb", "family": "dipole layers between amorphous silica and largely crystalline hafnia", "design": {"dopant": "Pb", "codopant": null, "share": 50}, "added_cations_1e14_per_cm2": {"Pb": 7.26}, "method": "Learned potentials made this structure. NEP89 quenched the two films, and PET-MAD relaxed them, and then, with every mass set to 25 u, melted the middle of the stack at 5000 K, held it at 3200 K for 4.5 ps, cooled it to 1400 K in 9 ps and then to 100 K, and relaxed it. r²SCAN at 500 eV (PAW, Γ point, dipole correction) then relaxed it for up to 12 steps, towards 0.12 eV/Å. Atoms tagged 0 stayed where the potentials put them, and those tagged 2 moved as one body. The undoped stacks' and crystalline oxides' values were calculated beforehand in the DFT code, with the same PAW files. A threshold shift is the vacuum step of a blank, which is the same stack with a layer of HfO₂, less this stack's.", "check_against_measurements": "This method missed its check: for six elements, differences between mean shifts were 0.32 V off, where 0.25 was allowed and predicting no change gives 0.44. That supports a large change's direction, and not its size. The other quantities are unchecked. No measured shift was compared for Pb.", "limits": "There is no silicon channel, gate metal or fixed charge, and the layer was put at the interface by hand. The potentials have no explicit long-range electrostatics. PET-MAD's energies favour large dipoles more than r²SCAN's do, so it probably exaggerates differences between layers. The slab's free faces can set its gap. The melt's height is fixed by an assumed volume for each oxide, which the added thickness mostly repeats.", "note": "This is one small glass. Its step scatters from glass to glass by 0.6 to 1.2 V, depending on the layer, so only the mean of many is a prediction. A state's shares are as the DFT code divides it among the atoms, and another division would give other shares.", "zero_of_the_shifts": "The blank only adds HfO₂ to HfO₂, which should shift nothing, yet its vacuum step lies 0.26 ± 0.05 V from that of the stack with no layer, for an unknown cause. So the zero of these shifts is unsure by about that much, and those from the blank were mostly more negative than the measured ones.", "threshold_shift_of_all_cells_V": {"mean": -0.876, "standard_error": 0.071, "cells": 128, "mean_from_the_stack_with_no_layer": -0.611}, "r2SCAN": {"vacuum_step_hafnia_less_silica_eV": -0.077, "slab_gap_eV": 3.46, "highest_filled_state_shares": {"O": 0.74, "Si": 0.01, "Hf": 0.03, "Pb": 0.22}, "lowest_empty_state_shares": {"O": 0.38, "Si": 0.01, "Hf": 0.04, "Pb": 0.58}, "threshold_shift_V": -1.346, "largest_force_left_eV_per_angstrom": 0.114, "dopants": {"Pb": {"effective_coordination_number": 3.86, "oxygen_bond_angstrom": 2.379, "share_of_its_oxygens_on_Si": 0.39, "share_of_its_oxygens_on_Hf": 0.74}}, "Si_O_Si_bridges": 40, "oxygens_on_one_Si": 15, "O_O_bonds": 0}, "structure_from_the_learned_potentials": {"cell_angstrom": [10.5, 10.5, 30.0], "elements": "O O Si O O O O O O Si Si O Si Si Si O O O Si O O O Si O O O Si Si O O Si O O O Si O Si O O Si O O O O O Si O Si O Si Si O O Si Si Si O O O O O Si O O O O Si Si O O O O Hf Hf O Hf O O Hf O Hf O O Hf Hf O Hf O Hf O O O O O O Hf O O O O O Hf O Hf O O Hf Hf O O Hf O O O O O O O O O Hf O O O O Hf O O Hf Hf Hf O O Hf O Hf Hf O O O O O Hf O Pb Pb Pb O O Pb O O Pb O Pb O Pb O Pb O", "tags": "1000010001111101010001000001111010010001110111011001110010010001001010101112121211112221212222111111221111212121222121221211221211112222222211221111111111111111", "positions_angstrom": [[5.14, 4.374, 10.246], [2.27, 1.735, 8.515], [4.449, 5.534, 6.317], [8.019, 7.15, 5.325], [8.524, 3.012, 6.549], [0.304, 4.598, 10.691], [5.318, 6.712, 5.576], [0.569, 9.319, 8.765], [6.514, 10.289, 7.815], [3.122, 0.825, 9.545], [1.809, 8.471, 13.912], [5.978, 9.448, 10.012], [0.745, 1.03, 11.448], [9.756, 9.122, 12.699], [6.81, 8.898, 8.632], [8.037, 2.037, 13.58], [5.598, 1.404, 5.952], [8.417, 9.072, 9.343], [6.651, 0.181, 6.217], [6.735, 7.722, 7.522], [9.37, 0.597, 7.968], [3.641, 2.924, 11.988], [8.494, 4.187, 7.662], [1.124, 5.967, 8.44], [9.398, 8.479, 7.016], [2.342, 7.92, 7.294], [1.857, 1.486, 6.927], [9.817, 3.374, 10.272], [6.975, 1.209, 11.182], [8.576, 8.287, 11.932], [7.457, 2.457, 12.152], [7.057, 4.287, 8.362], [7.065, 7.184, 9.922], [2.818, 5.676, 6.223], [5.484, 4.293, 8.707], [1.979, 6.47, 10.936], [4.62, 2.615, 6.45], [8.17, 0.663, 5.78], [8.886, 5.684, 7.246], [5.65, 0.323, 10.852], [3.208, 8.095, 17.519], [7.211, 10.326, 16.132], [1.88, 10.378, 6.695], [1.33, 8.356, 15.448], [0.076, 1.965, 10.35], [0.731, 6.039, 10.018], [4.791, 5.529, 7.912], [8.455, 7.65, 10.463], [4.623, 1.206, 9.915], [1.972, 9.331, 7.928], [1.638, 6.504, 6.974], [8.529, 3.321, 11.237], [10.283, 10.26, 11.643], [2.8, 1.892, 16.224], [9.27, 1.555, 6.645], [6.573, 7.714, 5.903], [9.858, 6.943, 10.09], [0.367, 1.914, 6.368], [4.869, 4.063, 5.717], [4.805, 0.086, 12.219], [4.868, 2.918, 8.051], [9.285, 6.987, 6.363], [3.149, 9.836, 8.92], [6.192, 3.437, 12.454], [9.59, 3.572, 8.69], [6.321, 9.27, 5.43], [4.829, 3.985, 11.791], [9.541, 9.507, 8.272], [2.26, 0.626, 10.924], [3.066, 2.214, 6.13], [4.321, 5.369, 12.476], [0.346, 6.641, 5.972], [4.823, 4.615, 20.479], [10.04, 7.018, 19.577], [10.23, 0.536, 21.083], [3.14, 0.711, 23.138], [6.047, 3.794, 19.103], [8.389, 9.802, 22.659], [4.829, 9.819, 20.554], [6.638, 7.397, 24.673], [3.22, 1.169, 12.984], [8.781, 0.737, 18.98], [8.261, 8.284, 19.287], [3.193, 1.621, 19.087], [10.139, 5.958, 23.149], [3.135, 4.584, 24.623], [8.393, 3.294, 24.246], [3.37, 2.119, 14.729], [4.891, 8.545, 24.243], [5.469, 8.322, 19.46], [1.391, 7.074, 22.857], [4.888, 1.829, 22.852], [4.89, 7.076, 22.855], [3.137, 9.834, 24.606], [10.39, 10.409, 16.772], [8.542, 9.983, 20.465], [0.488, 8.101, 12.984], [8.958, 2.442, 16.662], [1.524, 0.48, 18.844], [0.966, 8.408, 18.802], [10.138, 7.396, 24.672], [3.14, 5.957, 23.149], [3.102, 0.584, 20.992], [1.385, 4.439, 20.476], [4.722, 0.437, 18.91], [3.19, 3.299, 20.208], [6.638, 5.961, 23.146], [10.215, 1.672, 17.963], [10.143, 2.144, 24.666], [3.663, 2.679, 17.377], [8.39, 8.548, 24.244], [3.02, 8.583, 20.568], [8.394, 4.553, 22.666], [1.394, 1.828, 22.847], [1.385, 9.8, 22.659], [3.098, 5.763, 21.012], [6.642, 9.84, 24.615], [6.413, 6.82, 17.197], [4.895, 9.801, 22.66], [10.144, 4.586, 24.624], [1.271, 9.742, 20.557], [3.139, 2.141, 24.673], [6.667, 0.169, 21.004], [1.261, 2.282, 16.516], [4.885, 4.55, 22.667], [4.889, 3.293, 24.248], [8.577, 5.745, 18.959], [6.64, 4.587, 24.617], [1.663, 9.408, 17.097], [6.819, 6.842, 19.103], [2.951, 7.13, 19.207], [1.328, 5.889, 19.039], [8.388, 7.077, 22.855], [10.141, 0.709, 23.14], [6.639, 2.147, 24.669], [1.39, 8.544, 24.244], [6.639, 0.711, 23.141], [3.142, 7.394, 24.675], [10.139, 9.838, 24.614], [8.391, 1.828, 22.853], [4.481, 5.828, 18.866], [0.351, 3.106, 19.414], [1.392, 3.293, 24.245], [1.39, 4.549, 22.664], [5.318, 9.084, 17.0], [8.814, 8.88, 16.07], [8.298, 3.808, 20.173], [10.267, 5.647, 21.044], [10.151, 8.506, 20.928], [4.11, 7.454, 11.507], [2.916, 7.36, 13.493], [2.356, 9.956, 13.601], [10.13, 1.529, 14.677], [3.014, 0.297, 16.583], [6.97, 1.912, 15.786], [6.459, 5.81, 20.941], [2.104, 5.235, 12.97], [9.253, 9.803, 14.043], [5.315, 4.669, 17.072], [1.198, 1.813, 12.771]]}, "structure_after_r2SCAN": {"cell_angstrom": [10.5, 10.5, 30.0], "elements": "O O Si O O O O O O Si Si O Si Si Si O O O Si O O O Si O O O Si Si O O Si O O O Si O Si O O Si O O O O O Si O Si O Si Si O O Si Si Si O O O O O Si O O O O Si Si O O O O Hf Hf O Hf O O Hf O Hf O O Hf Hf O Hf O Hf O O O O O O Hf O O O O O Hf O Hf O O Hf Hf O O Hf O O O O O O O O O Hf O O O O Hf O O Hf Hf Hf O O Hf O Hf Hf O O O O O Hf O Pb Pb Pb O O Pb O O Pb O Pb O Pb O Pb O", "tags": "1000010001111101010001000001111010010001110111011001110010010001001010101112121211112221212222111111221111212121222121221211221211112222222211221111111111111111", "positions_angstrom": [[5.139, 4.345, 10.244], [2.27, 1.735, 8.515], [4.449, 5.534, 6.317], [8.019, 7.15, 5.325], [8.524, 3.012, 6.549], [0.306, 4.607, 10.685], [5.318, 6.712, 5.576], [0.569, 9.319, 8.765], [6.514, 10.289, 7.815], [3.102, 0.819, 9.567], [1.834, 8.456, 13.93], [5.979, 9.468, 10.005], [0.756, 1.054, 11.508], [9.774, 9.094, 12.744], [6.81, 8.898, 8.632], [8.063, 1.987, 13.574], [5.598, 1.404, 5.952], [8.42, 9.086, 9.344], [6.651, 0.181, 6.217], [6.735, 7.722, 7.522], [9.37, 0.597, 7.968], [3.717, 2.902, 12.067], [8.494, 4.187, 7.662], [1.124, 5.967, 8.44], [9.398, 8.479, 7.016], [2.342, 7.92, 7.294], [1.857, 1.486, 6.927], [9.828, 3.371, 10.279], [6.944, 1.238, 11.185], [8.61, 8.285, 11.922], [7.474, 2.457, 12.17], [7.057, 4.287, 8.362], [7.066, 7.214, 9.912], [2.818, 5.676, 6.223], [5.484, 4.293, 8.707], [1.977, 6.496, 10.925], [4.62, 2.615, 6.45], [8.17, 0.663, 5.78], [8.886, 5.684, 7.246], [5.635, 0.33, 10.863], [3.238, 7.866, 17.627], [7.212, 10.126, 16.174], [1.88, 10.378, 6.695], [1.4, 8.25, 15.466], [0.097, 1.968, 10.378], [0.732, 6.044, 10.018], [4.791, 5.529, 7.912], [8.465, 7.659, 10.455], [4.601, 1.208, 9.928], [1.972, 9.331, 7.928], [1.638, 6.504, 6.974], [8.54, 3.313, 11.236], [10.28, 10.3, 11.752], [2.83, 1.657, 16.325], [9.27, 1.555, 6.645], [6.573, 7.714, 5.903], [9.852, 6.939, 10.057], [0.367, 1.914, 6.368], [4.869, 4.063, 5.717], [4.796, 0.057, 12.226], [4.868, 2.918, 8.051], [9.285, 6.987, 6.363], [3.149, 9.836, 8.92], [6.253, 3.499, 12.46], [9.59, 3.572, 8.69], [6.321, 9.27, 5.43], [4.864, 3.994, 11.808], [9.541, 9.507, 8.272], [2.246, 0.61, 10.942], [3.066, 2.214, 6.13], [4.322, 5.391, 12.434], [0.346, 6.641, 5.972], [4.836, 4.399, 20.631], [10.064, 6.785, 19.706], [10.255, 0.292, 21.207], [3.158, 0.458, 23.274], [6.046, 3.544, 19.275], [8.408, 9.549, 22.796], [4.845, 9.624, 20.683], [6.656, 7.144, 24.809], [3.239, 1.158, 13.046], [8.822, 0.487, 19.087], [8.284, 8.059, 19.429], [3.163, 1.431, 19.259], [10.157, 5.705, 23.286], [3.154, 4.331, 24.759], [8.411, 3.041, 24.382], [3.45, 1.95, 14.851], [4.909, 8.292, 24.38], [5.513, 8.14, 19.585], [1.409, 6.821, 22.993], [4.906, 1.576, 22.989], [4.908, 6.824, 22.991], [3.156, 9.582, 24.742], [10.41, 10.159, 16.876], [8.56, 9.755, 20.596], [0.521, 8.082, 12.988], [8.992, 2.184, 16.724], [1.548, 0.231, 18.932], [0.998, 8.168, 18.919], [10.156, 7.144, 24.808], [3.158, 5.704, 23.286], [3.093, 0.357, 21.127], [1.416, 4.207, 20.61], [4.697, 0.253, 19.052], [3.227, 3.081, 20.392], [6.657, 5.708, 23.283], [10.236, 1.419, 18.066], [10.162, 1.891, 24.802], [3.615, 2.45, 17.525], [8.408, 8.295, 24.38], [3.054, 8.367, 20.669], [8.413, 4.3, 22.803], [1.412, 1.575, 22.984], [1.403, 9.547, 22.795], [3.106, 5.548, 21.14], [6.66, 9.587, 24.752], [6.434, 6.569, 17.35], [4.913, 9.548, 22.796], [10.162, 4.333, 24.76], [1.287, 9.506, 20.682], [3.158, 1.888, 24.809], [6.69, -0.055, 21.132], [1.268, 2.01, 16.546], [4.903, 4.297, 22.803], [4.907, 3.04, 24.384], [8.588, 5.518, 19.089], [6.658, 4.334, 24.754], [1.698, 9.187, 17.202], [6.84, 6.627, 19.245], [2.961, 6.902, 19.332], [1.354, 5.646, 19.17], [8.406, 6.824, 22.991], [10.16, 0.456, 23.276], [6.658, 1.894, 24.805], [1.408, 8.291, 24.38], [6.658, 0.458, 23.277], [3.16, 7.141, 24.812], [10.157, 9.585, 24.751], [8.409, 1.575, 22.989], [4.525, 5.626, 19.018], [0.503, 2.822, 19.49], [1.41, 3.04, 24.382], [1.408, 4.296, 22.8], [5.34, 8.897, 17.186], [8.815, 8.69, 16.132], [8.295, 3.618, 20.342], [10.28, 5.391, 21.164], [10.184, 8.257, 21.06], [4.107, 7.478, 11.487], [2.958, 7.378, 13.466], [2.327, 9.959, 13.625], [10.177, 1.377, 14.762], [3.046, 0.054, 16.634], [7.002, 1.716, 15.819], [6.502, 5.569, 21.077], [2.113, 5.272, 12.968], [9.244, 9.67, 14.124], [5.361, 4.454, 17.23], [1.244, 1.858, 12.808]]}, "run_times": ["melt and quench of 2 cells with the learned potential PET-MAD, 64 runs (160 atoms): 1,930 to 5,071 s each on 4 vCPUs (AMD EPYC, Intel Xeon).", "r²SCAN relaxation, 128 runs (160 atoms): 90 to 915 s each on 16 vCPUs (AMD EPYC, Intel Xeon).", "HSE06 single point, 4 runs (160 atoms): 415 to 471 s each on 16 vCPUs (AMD EPYC)."]}